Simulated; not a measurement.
{"formula": "La2Al3Si2", "space_group": "C2/m", "property": "plasma frequency and Fermi velocity", "method": {"name": "r²SCAN", "program": "The DFT code and BoltzTraP2 26.3.1", "known_error": "In our tests on 28 metals, its plasma frequencies missed the measured ones by 13% in the median and were mostly too high, most of all in the magnets Fe and FeSn, at 1.7 and 2.6 times the measured."}, "notes": ["BoltzTraP2 interpolated the bands from 1063 irreducible k-points. The sums over the Fermi surface are at 300 K, without spin–orbit coupling. The plasma frequency is Drude's, unscreened. All electrons are taken to have one mean free path λ, which isn't calculated. Correlations that make electrons heavier are left out."], "values": {"plasma_frequency_eV": 3.97, "rms_fermi_velocity_1e5_m_per_s": 5.7, "resistivity_times_mean_free_path_1e-16_ohm_m2": 19.1, "lowest_plasma_frequency_eV": 3.38, "highest_plasma_frequency_eV": 4.29, "resistivity_times_mean_free_path_along_best_axis_1e-16_ohm_m2": 16.7, "resistivity_times_mean_free_path_along_worst_axis_1e-16_ohm_m2": 24.3}, "structure": {"cell": {"a": 10.736, "b": 4.226, "c": 6.853, "beta": 102.83}, "sites": [["La", "4i", 0.3774, 0, 0.6751], ["Al", "2a", 0, 0, 0], ["Al", "4i", 0.3084, 0, 0.1296], ["Si", "4i", 0.0868, 0, 0.6471]], "relaxed_in": "r²SCAN", "starting_structure": "a calculated one from the Alexandria database"}, "ground_state": {"method": "r²SCAN", "program": "dft", "energy_above_hull_meV_per_atom": 143, "magnetic_order": "none"}, "notes_on_the_results": {"notes": ["The plasma frequency is 4.29 eV at 17° from the normal to the bc plane, 4.17 along b and 3.38 at 17° from c, with a root mean square of 3.97. On their own k-mesh, these sums have 0.40 states per eV and atom at the Fermi level.", "The resistivity times λ is 16.7 × 10⁻¹⁶ Ω m² at 10° from the normal to the bc plane, 17.7 along b and 24.3 at 10° from c, with a harmonic mean of 19.1."]}, "run_times": {"this_property": ["r²SCAN single point with band energies, 5 runs (7 atoms, 300 k-points): from 8 s (bands at 320 k-points) to 24 s (bands at 164 k-points) on 16 vCPUs (Intel Xeon), summing to 72 s.", "BoltzTraP2, band interpolation and Boltzmann transport, 3 runs (7 atoms, 4 bands): from 5 s (164 irreducible k-points) to 7 s (1,063 irreducible k-points) on 4 vCPUs (AMD EPYC), summing to 17 s.", "Together these used 20 vCPU-minutes."]}}